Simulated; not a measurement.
{"formula": "W3MoSe8", "space_group": "P-6m2", "property": "dielectric response", "method": {"name": "r²SCAN perturbation theory for the field, and r²SCAN+rVV10 finite displacements for the vibrations, at 0 K", "program": "dft"}, "notes": ["In our tests on crystals that have gaps under 1.5 eV and no Pb or Bi, the electronic permittivity was up to 40% off.", "The indices and the reflectance, at normal incidence, hold well below the gap and above the vibrations, and the polarisability is by Clausius and Mossotti's relation. A single permittivity is a mean over directions, and the single index and the reflectance follow from the mean electronic permittivity. The principal indices are listed lowest first, and the birefringence is their spread.", "Tensors have x along a and y in the plane of a and b, and a Born tensor is that of the atom at its site's listed position, with a row for each direction of the field. An element's sites are numbered in the structure's order.", "The listed frequencies are harmonic, at Γ and transverse, with each degenerate set given once. Stability away from Γ wasn't calculated.", "The static permittivity is for a cell that keeps its shape, so it leaves out any part from a piezoelectric strain.", "The values leave out spin–orbit coupling."], "caution": "Some of these results are doubtful; see the notes after them.", "values": {"static_permittivity": 12.2, "electronic_permittivity": 12.0, "ionic_permittivity": 0.17, "refractive_index": 3.46, "principal_refractive_indices": [2.536, 3.846, 3.846], "birefringence": 1.31, "reflectance_below_the_gap": 0.305, "electronic_polarisability_Å3_per_formula_unit": 46.5, "static_permittivity_tensor": [[15.0, 0, 0], [0, 15.0, 0], [0, 0, 6.47]], "electronic_permittivity_tensor": [[14.8, 0, 0], [0, 14.8, 0], [0, 0, 6.43]], "born_charges_e": [{"site": "W1", "mean": -0.92, "tensor": [[-1.07, 0, 0], [0, -1.07, 0], [0, 0, -0.6]]}, {"site": "W2", "mean": -0.92, "tensor": [[-1.08, 0, 0], [0, -1.08, 0], [0, 0, -0.61]]}, {"site": "Mo", "mean": -1.32, "tensor": [[-1.62, 0, 0], [0, -1.62, 0], [0, 0, -0.71]]}, {"site": "Se1", "mean": 0.46, "tensor": [[0.54, 0, 0], [0, 0.54, 0], [0, 0, 0.3]]}, {"site": "Se2", "mean": 0.46, "tensor": [[0.54, 0, 0], [0, 0.54, 0], [0, 0, 0.29]]}, {"site": "Se3", "mean": 0.46, "tensor": [[0.54, 0, 0], [0, 0.54, 0], [0, 0, 0.3]]}, {"site": "Se4", "mean": 0.66, "tensor": [[0.81, 0, 0], [0, 0.81, 0], [0, 0, 0.37]]}], "infrared_active_frequencies_cm-1": [16, 23, 28, 39, 175, 248, 248, 253, 287, 308, 310, 355], "permittivity_that_each_adds": [0.0, 0.0, 0.0, 0.0, 0.0, 0.04, 0.05, 0.0, 0.07, 0.01, 0.0, 0.0], "other_optical_frequencies_cm-1": [15, 26, 169, 175, 176, 245, 248, 251, 254, 309], "highest_polar_longitudinal_frequency_cm-1": 355}, "structure": {"cell": {"a": 3.301, "c": 26.271}, "sites": [["W", "1a", 0, 0, 0], ["W", "2h", "1/3", "2/3", 0.2502], ["Mo", "1b", 0, 0, 0.5], ["Se", "2g", 0, 0, 0.1869], ["Se", "2g", 0, 0, 0.3136], ["Se", "2h", "1/3", "2/3", 0.0634], ["Se", "2h", "1/3", "2/3", 0.4369]], "relaxed_in": "r²SCAN+rVV10", "starting_structure": "an ordered model of a disordered alloy, made by putting other elements into a structure from the Materials Project or the Crystallography Open Database and relaxing it with the learned potential PET-OMat"}, "ground_state": {"method": "r²SCAN+rVV10", "program": "dft", "energy_above_hull_meV_per_atom": 1, "magnetic_order": "none"}, "notes_on_the_results": {"notes": ["The least direct gap is only 1.32 eV in r²SCAN, whose gaps are usually too narrow, so the electronic permittivity and the figures that follow from it may be too large. In our tests r²SCAN's ε∞ was 7% above measurement in GaAs, but 29% in Cu₂O, whose band edge has d states.", "Of the 0.17 that the ions add to the mean permittivity, 0.07 comes from the vibration at 287 cm⁻¹ (kinetic energy 62% Mo and 38% Se), 0.05 from that at 248 cm⁻¹ (54% Se and 46% W) and 0.04 from that at 248 cm⁻¹ (54% Se and 46% W). The polar vibrations' mean frequency, weighted by what each adds and taken over inverse squares, is 267 cm⁻¹. That leaves out those under 248 cm⁻¹, which together add under 0.01.", "The lowest optical vibration's kinetic energy is 54% W and 46% Se, and the highest one's 62% Mo and 38% Se.", "The lowest frequency is too near zero to tell whether the crystal would distort, since for such a vibration a real one under 20 cm⁻¹ can't be told from an imaginary one.", "The remaining notes are on the crystal's structure and ground state.", "At its size, the gap in r²SCAN+rVV10 is typically 20 to 40% too narrow, by our tests, and can be under half the real one."], "on_the_method": {"known_error": "In our tests against measurements, in r²SCAN, electronic permittivities over 5, in transition metals' compounds, were typically 16% too high (12 crystals), and static ones under 20 in those compounds were 13% off (10, mostly measured at room temperature)."}}, "run_times": {"this_property": ["r²SCAN+rVV10 finite-difference Γ-point phonons with their ground state (12 atoms, 200 k-points): 2.8 min on 16 vCPUs (AMD EPYC).", "r²SCAN DFPT permittivity and Born charges with their ground state (12 atoms, 200 k-points, 200-point k-mesh for the density and further k-points of its own for the field's response): 48 s on 16 vCPUs (AMD EPYC).", "Together these used 57 vCPU-minutes."]}}